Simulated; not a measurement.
{"formula": "BaYAuSi3", "space_group": "Fmmm", "property": "relaxed structure and formation energy", "method": {"name": "r²SCAN", "program": "our DFT code", "known_error": "On alloys and other crystals with few anions or none in our tests, it missed measured formation enthalpies by 0.05 eV per atom and volumes by 1.5% on average. Its competing phases and elements may have used any of our builds. Put on one zero, their energies agreed within 0.13 meV per atom in nine of ten, but about one magnetic run in fifty ended in another state."}, "notes": ["A learned potential took the relaxation's first steps, and DFT finished it. No distortion of lower symmetry was looked for, except any that an order of spins or orbitals brings, so the crystal may be unstable against one.", "The values with spin–orbit coupling rest on a further run, with no atom moved. All the others leave it out. In our tests on six compounds, our DFT code and VASP differed by 0.01 eV per atom on average in the coupling's effect on the formation energy.", "The hull is built from a list of measured and predicted phases of these elements, in the same method. Most of those were relaxed by a learned potential and then loosely by DFT, which in a few left the potential's cell as it was.", "In our tests the cohesive energies of 22 transition metals missed by 0.4 eV per atom on average, and a compound carries its elements' errors in proportion.", "The states at the Fermi level are averaged over about 0.1 eV.", "A label such as Si1 counts that element's sites, in the structure's order.", "Our list of phases has no other structure of this formula, so none was compared."], "values": {"formation_energy_eV_per_atom": -0.651, "energy_above_hull_meV_per_atom": 101, "cohesive_energy_eV_per_atom": 4.58, "band_gap_eV": 0.0, "states_at_fermi_level_per_eV_per_atom": 0.41, "unenhanced_sommerfeld_coefficient_mJ_per_K2_per_mol_of_atoms": 0.96, "density_g_per_cm3": 6.11, "volume_Å3_per_atom": 23.0, "magnetic_order": "none", "formation_energy_with_spin_orbit_eV_per_atom": -0.666, "band_gap_with_spin_orbit_eV": 0.0, "states_at_fermi_level_with_spin_orbit_per_eV_per_atom": 0.4, "dimensions_of_bonding": 3, "is_polar": false, "nearest_neighbours_Å": {"Si–Si": 2.35, "Au–Si": 2.36, "Y–Si": 3.29, "Ba–Si": 3.3}, "neighbours": {"Ba": "10 Si (2 at 3.30, 4 at 3.32 and 4 at 3.36 Å) and 2 Au at 3.37 Å", "Y": "8 Si (4 at 3.29 and 4 at 3.33 Å) and 4 Au at 3.30 Å", "Au": "3 Si (1 at 2.36 and 2 at 2.45 Å), 4 Y at 3.30 Å and 2 Ba at 3.37 Å", "Si1": "2 Si at 2.35 Å, 1 Au at 2.36 Å, 2 Ba at 3.30 Å and 4 Y at 3.33 Å", "Si2": "2 Si at 2.35 and 2.49 Å, 1 Au at 2.45 Å, 2 Y at 3.29 Å and 4 Ba (2 at 3.32 and 2 at 3.36 Å)"}, "lowest_mixture_of_other_formulas": [{"formula": "Ba2AuSi3", "space_group": "Fddd", "share_of_atoms": 0.5, "formation_energy_eV_per_atom": -0.658, "structure_is_by_analogy": true}, {"formula": "Y2AuSi3", "space_group": "Fmmm", "share_of_atoms": 0.5, "formation_energy_eV_per_atom": -0.846, "structure_is_from": "OQMD"}], "energy_above_that_mixture_meV_per_atom": 101}, "structure": {"cell": {"a": 8.347, "b": 9.16, "c": 14.438}, "sites": [["Ba", "8h", 0, 0.2496, 0], ["Y", "8f", 0.25, 0.25, 0.25], ["Au", "8i", 0, 0, 0.3285], ["Si", "8i", 0, 0, 0.1653], ["Si", "16n", 0.2466, 0, 0.0863]], "relaxed_in": "r²SCAN", "before_relaxation": {"source": "a calculated one from the Open Quantum Materials Database", "space_group": "Fmmm", "cell": {"a": 8.382, "b": 9.141, "c": 14.522}, "sites": [["Ba", "8h", 0, 0.2487, 0], ["Y", "8f", 0.25, 0.25, 0.25], ["Au", "8i", 0, 0, 0.3287], ["Si", "8i", 0, 0, 0.1651], ["Si", "16n", 0.2462, 0, 0.086]]}}, "notes_on_the_results": {"notes": ["The formation energy is relative to bcc Ba, hcp Y (ferromagnetic in r²SCAN, unlike the real metal; the moments lower that metal by about 40 meV per Y atom), fcc Au and diamond Si.", "No lower state came from starting with parallel or opposed spins."]}, "run_times": {"relaxation_and_ground_state": ["The learned potential PET-MAD, first guess at the structure, which DFT may not use (12 atoms): 14 s on 4 vCPUs (AMD EPYC).", "Our DFT code, r²SCAN single point, 6 runs (12 atoms): from 5 s (128 k-points, light settings) to 15 s (128 k-points, spin-polarised, light settings) on 4 vCPUs (AMD EPYC), summing to 56 s.", "Our DFT code, r²SCAN single point, 5 runs: from 5 s (12 atoms, 360 k-points) to 12 s (24 atoms, 64 k-points, spin-polarised, light settings) on 16 vCPUs (AMD EPYC), summing to 46 s.", "Our DFT code, r²SCAN relaxation (12 atoms, 147 k-points, 5 steps): 9 s on 16 vCPUs (Intel Xeon).", "Our DFT code, r²SCAN single point with band energies (12 atoms, 189 k-points, bands at 136 k-points): 9 s on 16 vCPUs (AMD EPYC).", "Our DFT code, r²SCAN single point with density of states (12 atoms, 75 k-points, 600-point k-mesh for the density of states): 6 s on 16 vCPUs (AMD EPYC).", "Our DFT code, r²SCAN+SOC single point with density of states (12 atoms, 75 k-points, 600-point k-mesh for the density of states): 16 s on 16 vCPUs (AMD EPYC).", "Together these used 28 vCPU-minutes."]}}